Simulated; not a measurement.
{"property": "core-level binding energies and their shifts (XPS)", "surface": "hydroxylated α-Al₂O₃(0001), with 15.3 bridging OH per nm²", "species": "RuCp2 (bis(cyclopentadienyl)ruthenium), adsorbed whole. No atom of it is within bonding distance of the surface, and it has no ordinary hydrogen bond.", "structure_from": "r²SCAN+rVV10 in our DFT code relaxed it, after a search with a learned potential. It's the lowest structure found in which the adsorbate stays whole, and its reactions, which may lead lower, weren't searched for. In that functional it lies at -0.83 eV from the clean slab and the free adsorbate.", "series": ["Core levels after adsorption of compounds of Ru on hydroxylated α-Al₂O₃(0001), with 15.3 bridging OH per nm², changing the ligands", "Core levels after adsorption of the compounds MCp2 on hydroxylated α-Al₂O₃(0001), with 15.3 bridging OH per nm², changing the central atom M", "Core levels after adsorption of RuCp2 on hydroxylated crystalline oxides, changing the oxide", "Core levels after adsorption of RuCp2 on hydroxylated Al₂O₃, changing its form and face", "Core levels after adsorption of RuCp2 on the metals, nitrides and oxides that meet in selective deposition, changing the surface", "Core levels after adsorption of RuCp2 on α-Al₂O₃(0001), changing how the surface is ended"], "slab": "The slab was cut from the bulk crystal, with 4 Al–O₃–Al layers, of which the lowest is held. Each outer Al was replaced by three H. Its back is bare and relaxed. Here its cell has 49 Al, 84 O, 31 H, Ru and 10 C in all, on 1.37 nm², which makes 0.73 of the added species per nm².", "definition": "A binding energy is the energy that takes one electron out of that atom's core shell, with the other electrons relaxed and the nuclei held, as in the main line of an X-ray photoelectron spectrum (XPS). It counts from the clean face's vacuum level, with the substrate's own lines held where they are on the clean face, as spectra are aligned in practice. A measured spectrum counts from the sample's Fermi level, and so lies several eV lower, so it's the distances between the lines here, the substrate's included, that compare with one. A shift is this line less the other, so that a positive one is a higher binding energy. Its initial-state part is the change in the depth of the shell's Kohn–Sham level without a hole, and its final-state part is the rest, which is negative where the hole is better screened. Satellites, multiplets and vibrations are left out.", "method": "Plane-wave PAW DFT in VASP 6.6.1, in r²SCAN, HSE06 and PBEsol, all on that one structure, with a cutoff of 450 eV, real-space projectors, Gaussian smearing of 0.05 eV, the Γ point, and the Coulomb kernel cut off across the vacuum. The PAW files are Al_GW, O, H, Ru and C. Each energy is the difference of two self-consistent total energies, with and without the hole (ΔSCF). The hole is spherical and has no spin, and the rest of the core is frozen. The runs have no spin. The electron leaves the slab. Our own classical correction turns the thin slab, with a hole in every cell, into a thick solid with one hole. It treats the hole as a charge in a layered dielectric (after Komsa and Pasquarello, Phys. Rev. Lett. 110, 095505, 2013), whose permittivity is the slab's own answer to a field in r²SCAN. With a hole the bands' fillings are held, with few or no empty bands, so VASP's warnings of too few bands and of their order are expected. The energy is minimised until a step gains under 3 meV, or for at most 16 steps (twice, if those still gain over 30), in PBEsol from the ground state's orbitals, and then in each other functional from the last one's. That aims at the state which grows out of the ground state, though where the hole pulls an empty level down, electrons can drift into it. Charges are Bader's, from critic2, and count the hole's own. They're only a rough guide to a shift, since a hole makes its atom's basin swell, and the border between two atoms of one element moves easily. So a species' gain of Bader electrons overstates what the hole draws from the slab, most of all where its atom is bonded to the surface. A bond here is a distance within about 0.4 Å of the sum of two covalent radii.", "scale": "The calculation gives only differences, so each functional is made to match one measured line of each element, which no shift depends on: Ru 3d5/2 at 280 eV from the Fermi level in ruthenium (as given by the X-Ray Data Booklet), with HSE06 made to match r²SCAN on RuCp2 gas instead; C 1s at 290.84 eV in CH4 gas (as given by Wang and Chong, 2025); Al 2p3/2 at 72.7 eV from the Fermi level in aluminium (as given by Preobrajenski et al., 2021), with HSE06 made to match r²SCAN on AlCl3 gas instead; O 1s at 539.9 eV in H2O gas (as given by Ozaki et al., 2016). ", "known_errors": "Our lab check was on OH, water and small molecules on oxides, half of them on TiO₂. r²SCAN missed 14 measured shifts between two lines of one element in one sample by 0.30 eV on average, or 11% of their mean size (HSE06 by 0.31 eV and PBEsol by 0.29 eV), and by 1.1 at most, and had the right sign in 14 of the 14 of 0.2 eV or more. It missed 4 distances between lines of unlike elements by 0.34 eV on average, or 0.16% (HSE06 by 0.26 eV and PBEsol by 0.53 eV), and by 0.5 at most. That met our own marks. It had no case like this one, with such a species on this sort of substrate, so these values' errors may be larger. A transition metal's own line in a compound is less sure: r²SCAN missed 6 measured shifts of Ti, Cr, Fe and Co between gases by 0.45 eV on average, or 18% (HSE06 by 0.30 eV). The scale of Ru and Al is set in a metallic crystal, and carries over to other materials less well. On such scales r²SCAN's binding energies of gases were off from measurements by -0.1 to +0.1 eV for Sn, -1.2 to -0.3 eV for Ti, -1.1 to -0.3 eV for Cr, +0.3 to +0.4 eV for Fe and +0.2 to +0.9 eV for Co (at most 0.3%), and no other element was tested. A distance between such a line and another element's has that error too, and shifts between like compounds should be surer. On the molecules by which we chose the PAW files, r²SCAN's shifts differed on average from those of all-electron PySCF, whose whole core relaxes, by 0.34 eV for Ru (5%; 3 molecules; 0.07 eV in the final-state part alone), 0.05 eV for C (1%; 10 molecules; 0.03 eV in the final-state part alone), 0.15 eV for Al (6%; 6 molecules; 0.09 eV in the final-state part alone) and 0.03 eV for O (2%; 8 molecules; 0.05 eV in the final-state part alone). In tests on a few insulators and semiconductors, a line moved by 0.03 eV on average and 0.16 at most with the holes twice as far apart, at the same coverage (21 holes, in PBEsol); by 0.03 eV on average and 0.10 at most with a thicker slab (9 holes, in PBEsol); by 0.01 eV on average and 0.08 at most with a finer k-mesh (15 holes, in PBEsol); by 0.03 eV on average and 0.13 at most with a cutoff of 600 eV and exact projectors (9 holes, in r²SCAN). Between our thin slabs of one compound, the distance of the substrate's own lines from each other varies by up to about 0.4 eV (0.7 in SrTiO₃). No shift of a surface species from a free molecule was checked against measurements, and such a one also has the error of the face's vacuum level. The lines are for this coverage, and include the field of the species in the other cells. In three PBEsol tests outside metals, a quarter of the coverage moved a line by 0.14 to 0.37 eV, or 14 to 27% of the species' change to the vacuum level. A line also depends on its structure: bonds 0.02 Å shorter moved one molecule's Hf 4f by 0.22 eV.", "substrate": {"about": "Its own lines are of a hole on one atom near the clean slab's middle, which is only 4 Å under its outermost atoms, moved by their initial-state shifts to the mean of that element's atoms there.", "binding_energy_eV": {"Al 2p3/2": {"r²SCAN": 77.52, "HSE06": 77.42, "PBEsol": 77.28}, "O 1s": {"r²SCAN": 534.24, "HSE06": 534.16, "PBEsol": 534.34}}, "standard_deviation_of_those_atoms'_levels_in_r²SCAN_eV": {"Al": 0.13, "O": 0.04}, "electronic_permittivity_in_the_slab's_middle_in_r²SCAN": 3.1, "change_of_the_vacuum_level_from_the_clean_face's_in_r²SCAN_eV": 0.06}, "lines": [{"line": "Ru 3d5/2", "atom": "Ru1", "which_is": "Ru in RuCp2 (which has no bond to the surface), bonded to 10 C", "atoms_like_it_with_itself": 1, "bond_lengths_ang": {"C": "2.17 to 2.19"}, "height_over_the_clean_face's_outermost_heavy_atom_ang": 3.9, "binding_energy_eV": {"r²SCAN": 284.94, "HSE06": 284.92, "PBEsol": 284.85}, "shifts": [{"from": "free RuCp2's Ru bonded to 10 C", "eV": {"r²SCAN": -0.83, "HSE06": -0.85, "PBEsol": -0.87}, "initial-state_part_in_r²SCAN_eV": -0.1, "final-state_part_in_r²SCAN_eV": -0.73}], "in_r²SCAN": {"bader_charge_without_and_with_the_hole_e": [0.56, 0.36], "species'_gain_of_bader_electrons_with_the_hole": 0.06, "correction_for_the_hole's_images_already_included_eV": 2.75}}, {"line": "C 1s", "atom": "C2", "which_is": "C in RuCp2 (which has no bond to the surface), bonded to H, 2 C and Ru", "atoms_like_it_with_itself": 10, "bond_lengths_ang": {"H": [1.08], "C": [1.43, 1.43], "Ru": [2.18]}, "height_over_the_clean_face's_outermost_heavy_atom_ang": 4.2, "binding_energy_eV": {"r²SCAN": 289.22, "HSE06": 289.29, "PBEsol": 289.32}, "shifts": [{"from": "free RuCp2's C bonded to H, 2 C and Ru", "eV": {"r²SCAN": -0.87, "HSE06": -0.88, "PBEsol": -0.9}, "initial-state_part_in_r²SCAN_eV": -0.19, "final-state_part_in_r²SCAN_eV": -0.68}], "in_r²SCAN": {"bader_charge_without_and_with_the_hole_e": [-0.08, -1.23], "species'_gain_of_bader_electrons_with_the_hole": 0.05, "range_of_the_like_atoms'_initial-state_shifts_from_this_one_eV": [-0.17, 0.05], "correction_for_the_hole's_images_already_included_eV": 2.76}}], "agreement_of_the_functionals": {"shifts_whose_sign_they_agree_on": 2, "shifts_whose_sign_they_disagree_on": 0, "their_mean_span": "0.03 eV, or 4% of the shifts' mean size"}, "structure": {"about": "In Å, with z along the outward normal. The atoms with lines are numbered, and the rest of the species and the slab's nearest atoms follow.", "cell_ang": [[12.576, 0.0, 0.0], [-6.288, 10.891, 0.0], [0.0, 0.0, 23.0]], "atoms": ["Ru1 0.00 0.00 0.00", "C2 2.06 -0.63 0.33", "C 1.20 -1.33 1.23", "C 1.69 -0.98 -1.00", "C 0.60 -1.89 -0.93", "C 0.29 -2.11 0.45", "H 1.23 -1.28 2.31", "H 2.85 0.05 0.61", "H 2.16 -0.62 -1.91", "H 0.09 -2.36 -1.77", "H -0.48 -2.75 0.84", "C -0.27 2.11 0.45", "C -1.12 1.34 1.29", "C -2.04 0.62 0.46", "C -1.76 0.96 -0.90", "C -0.66 1.89 -0.90", "H 0.52 2.77 0.78", "H -1.08 1.29 2.37", "H -2.81 -0.05 0.80", "H -2.27 0.62 -1.78", "H -0.23 2.34 -1.78", "H 0.01 -2.32 -3.90", "H 0.37 0.01 -3.00", "H -0.90 2.36 -3.90", "O 2.86 0.17 -3.88", "H -1.93 -1.22 -3.07", "H 1.61 1.87 -3.06", "O -0.74 -2.93 -3.89", "H -4.08 1.62 -3.03", "H 2.46 -2.75 -3.05", "O -1.65 1.74 -3.91", "O 1.23 2.18 -3.88", "O -2.36 -0.93 -3.88", "H -0.46 4.68 -3.03", "O 2.12 -2.48 -3.90", "O 0.29 -0.26 -3.92", "H 3.61 0.78 -3.86", "H 1.37 -4.70 -3.03", "O -4.20 1.29 -3.92", "O -0.61 4.40 -3.93", "H -2.87 3.46 -3.06", "Al 3.25 -1.36 -4.79", "H 4.96 -1.60 -3.03", "Al -1.25 0.20 -4.79", "H -4.49 -0.77 -3.84"]}, "run_times": ["the ground state of a slab in VASP, in PBEsol and then r²SCAN and then HSE06, with its answer to a field (175 atoms): 3,023 s on 16 vCPUs (Intel Xeon).", "a core hole of a slab in VASP, in PBEsol and then r²SCAN and then HSE06, 2 runs (175 atoms): 1,109 to 1,532 s each on 16 vCPUs (AMD EPYC)."]}